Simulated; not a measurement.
{"formula": "Li2PbGeO4", "space_group": "Pmn2_1", "property": "Bader charges", "method": {"name": "r²SCAN, with Bader's analysis of the density", "program": "our DFT code", "known_error": "In our tests on over 100 crystals, our DFT code's and VASP's mean charges of an element differed by 0.01 e in the median, and by about 0.3 e at most, in perchlorates, where our DFT code's match a calculation with all the electrons."}, "notes": ["A Bader charge is not an oxidation state: in a salt it's usually smaller, and in an alloy it also counts how the atoms share the space.", "Our own script averages the atoms' charges, and gives any maximum of the density on a bond between two like atoms of a non-metal or metalloid to those atoms.", "The values leave out spin–orbit coupling.", "The remaining notes are on the crystal's structure and ground state.", "The gap in r²SCAN is typically 20 to 30% too narrow, by our tests.", "With spin–orbit coupling a gap in r²SCAN is usually too narrow, so it needn't be nearer the real one than the gap without."], "structure": {"cell": {"a": 7.419, "b": 5.066, "c": 5.32}, "sites": [["Li", "4b", 0.2466, 0.1839, 0], ["Pb", "2a", 0, 0.2614, 0.4686], ["Ge", "2a", 0, 0.7156, 0.0113], ["O", "2a", 0, 0.3654, 0.0329], ["O", "2a", 0, 0.8107, 0.3332], ["O", "4b", 0.1904, 0.8365, 0.8539]], "relaxed_in": "r²SCAN", "starting_structure": "a calculated one from the Alexandria database"}, "values": {"mean_charges_e": {"Li": 0.9, "Pb": 1.34, "Ge": 2.4, "O": -1.39}, "mean_basin_volumes_Å3": {"Li": 3.2, "Pb": 22.8, "Ge": 8.0, "O": 15.7}}, "ground_state": {"method": "r²SCAN", "program": "our DFT code", "energy_above_hull_meV_per_atom": 25, "magnetic_order": "none"}, "run_times": {"this_property": ["Our DFT code, r²SCAN single point with Bader charges (16 atoms, 200 k-points): 68 s on 4 vCPUs (Intel Xeon)."]}}